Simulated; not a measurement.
{"formula": "TlBaO2Br", "space_group": "Cmcm", "property": "orbital make-up of the electronic states", "method": {"name": "r²SCAN, with Löwdin's projections of the states", "program": "our DFT code", "known_error": "In our tests on 61 crystals, our DFT code and VASP agreed within 0.05 eV on a centre and 1 point on a share nine times in ten, but another choice of orbitals often changes a share by 10 to 60% of itself, and typically moves a centre by 0.1 eV, or by 0.3 for an early metal's d and 0.7 for a metal's p."}, "notes": ["Our DFT code projects the states on free atoms' orbitals, made orthogonal by Löwdin's method, and our own script averages over energy, so counts and shares are approximate.", "A shell's centre is the mean energy of the middle 80% of its filled states, over all its element's atoms, and its marks are the means around their 10% and 90% points. Its count includes its share of the bonds, so a formally empty shell has one too.", "What a shell has below the lowest energy that is counted, as in the 2s bands of N, O and F, is left out, so its count can be short.", "Energies are from the valence-band top, and states are counted down to −12 eV, or −17 for Tl 6s and Ba 5p. A shell may have gaps between its marks, so its centre is a mean and needn't be a level. Weight in a distant band can pull a mark far out, and the centre too.", "The shares of the highest filled and the lowest empty state are means over any states that are degenerate with them. Those within 0.3 eV can differ, since a flatter band nearby can outweigh that state.", "The rest of the states lies in shells that aren't named, such as most elements' outer s, or in no orbital, as between the atoms. At the lowest empty state it is so large that the named shells are a poor description. Most metals' empty p shells aren't projected on, so their neighbours' counts and shares take in part of that weight.", "The empty d shell of Ba is projected on for the shares, and not for the counts.", "The d shell of Ba is wide enough to take in part of the neighbours' states, so its weight in the filled states can be too high.", "These states are calculated without spin–orbit coupling, which would split Ba 5p, Br 4p and Tl 6p.", "The remaining notes are on the crystal's structure and ground state.", "The gap in r²SCAN is typically 20 to 30% too narrow, by our tests."], "values": {"filled_shells": {"Tl 6s": {"electrons_per_atom": 1.1, "centre_eV": -5.05, "lower_mark_eV": -6.8, "upper_mark_eV": -2.5}, "Tl 6p": {"electrons_per_atom": 0.8, "centre_eV": -2.68, "lower_mark_eV": -4.7, "upper_mark_eV": -1.2}, "Ba 5p": {"electrons_per_atom": 5.9, "centre_eV": -10.73, "lower_mark_eV": -11.1, "upper_mark_eV": -10.2}, "Br 4p": {"electrons_per_atom": 5.4, "centre_eV": -2.42, "lower_mark_eV": -4.3, "upper_mark_eV": -1.1}, "O 2p": {"electrons_per_atom": 5.1, "centre_eV": -1.17, "lower_mark_eV": -3.7, "upper_mark_eV": -0.3}}, "shares_within_0.3_eV_of_the_valence_band_top_percent": {"O 2p": 91, "Br 4p": 2, "Ba 5d": 2, "the rest": 4}, "shares_within_0.3_eV_of_the_conduction_band_bottom_percent": {"O 2p": 38, "Tl 6s": 21, "Ba 5d": 3, "Tl 6p": 1, "Br 4p": 1, "the rest": 36}, "shares_of_the_highest_filled_state_percent": {"O 2p": 91, "Br 4p": 3, "Ba 5d": 1, "the rest": 5}, "shares_of_the_lowest_empty_state_percent": {"O 2p": 36, "Tl 6s": 19, "Ba 5d": 2, "the rest": 43}}, "structure": {"cell": {"a": 4.457, "b": 12.402, "c": 8.019}, "sites": [["Tl", "4a", 0, 0, 0], ["Ba", "4c", 0, 0.279, 0.25], ["Br", "4c", 0, 0.5591, 0.25], ["O", "8f", 0, 0.1561, 0.5507]], "relaxed_in": "r²SCAN", "starting_structure": "a calculated one from the Alexandria database"}, "ground_state": {"method": "r²SCAN", "program": "our DFT code", "energy_above_hull_meV_per_atom": 80, "magnetic_order": "none"}, "notes_on_the_results": {"notes": ["The highest energy at which Ba 5p holds most of the states is −10.42 eV, and the next band begins 0.20 eV above that.", "The remaining notes are on the crystal's structure and ground state.", "The crystal lies 80 meV per atom above another structure of this formula, one from our own calculations in space group C2/m."]}, "run_times": {"this_property": ["Our DFT code, r²SCAN single point with density of states, 2 runs (10 atoms, 108 k-points, 1,183-point k-mesh for the density of states): 16 to 21 s each on 16 vCPUs (Intel Xeon).", "Of these, the runs added for the analysis of the shells (methods run: r²SCAN) used 5.6 vCPU-minutes.", "Of these, the runs added for the analysis of the band edges (methods run: r²SCAN) used 4.3 vCPU-minutes.", "A calculation may also rest on runs that weren't added for it."]}}